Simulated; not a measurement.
{"formula": "Y3Mg3IrCu2", "space_group": "P-62m", "property": "plasma frequency and Fermi velocity", "method": {"name": "r²SCAN", "program": "The DFT code and BoltzTraP2 26.3.1", "known_error": "In our tests on 28 metals, its plasma frequencies missed the measured ones by 13% in the median and were mostly too high, most of all in the magnets Fe and FeSn, at 1.7 and 2.6 times the measured."}, "notes": ["BoltzTraP2 interpolated the bands from 252 irreducible k-points. The sums over the Fermi surface are at 300 K, without spin–orbit coupling. The plasma frequency is Drude's, unscreened. All electrons are taken to have one mean free path λ, which isn't calculated. Correlations that make electrons heavier are left out."], "values": {"plasma_frequency_eV": 3.42, "rms_fermi_velocity_1e5_m_per_s": 3.27, "resistivity_times_mean_free_path_1e-16_ohm_m2": 15.3, "lowest_plasma_frequency_eV": 2.7, "highest_plasma_frequency_eV": 4.52, "resistivity_times_mean_free_path_along_best_axis_1e-16_ohm_m2": 9.58, "resistivity_times_mean_free_path_along_worst_axis_1e-16_ohm_m2": 21.7}, "structure": {"cell": {"a": 7.231, "c": 4.228}, "sites": [["Y", "3f", 0.4046, 0, 0], ["Mg", "3g", 0.7602, 0, 0.5], ["Ir", "1a", 0, 0, 0], ["Cu", "2d", "1/3", "2/3", 0.5]], "relaxed_in": "r²SCAN", "starting_structure": "a calculated one from the Open Quantum Materials Database"}, "ground_state": {"method": "r²SCAN", "program": "dft", "energy_above_hull_meV_per_atom": 31, "magnetic_order": "none"}, "notes_on_the_results": {"notes": ["The plasma frequency is 2.70 eV in the ab plane and 4.52 along c, with a root mean square of 3.42. On their own k-mesh, these sums have 0.89 states per eV and atom at the Fermi level.", "The resistivity times λ is 21.7 × 10⁻¹⁶ Ω m² in the ab plane and 9.58 along c, with a harmonic mean of 15.3."]}, "run_times": {"this_property": ["r²SCAN single point with band energies (9 atoms, 324 k-points, bands at 48 k-points): 22 s on 4 vCPUs (AMD EPYC).", "r²SCAN single point with band energies, 4 runs (9 atoms, 324 k-points): from 9 s (bands at 108 k-points) to 19 s (bands at 320 k-points) on 16 vCPUs (AMD EPYC), summing to 57 s.", "BoltzTraP2, band interpolation and Boltzmann transport, 3 runs (9 atoms, 7 bands): from 6 s (48 irreducible k-points) to 6 s (252 irreducible k-points) on 4 vCPUs (Intel Xeon), summing to 18 s.", "Together these used 18 vCPU-minutes."]}}